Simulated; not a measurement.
{"material": "amorphous SiO₂/largely crystalline HfO₂ with an oxide layer of 75% Rb and 25% Ge", "family": "dipole layers between amorphous silica and largely crystalline hafnia", "design": {"dopant": "Rb", "codopant": "Ge", "share": 25}, "added_cations_1e14_per_cm2": {"Ge": 1.81, "Rb": 5.44}, "method": "Learned potentials made this structure. NEP89 quenched the two films, and PET-MAD relaxed them, and then, with every mass set to 25 u, melted the middle of the stack at 5000 K, held it at 3200 K for 4.5 ps, cooled it to 1400 K in 9 ps and then to 100 K, and relaxed it. r²SCAN at 500 eV (PAW, Γ point, dipole correction) then relaxed it for up to 12 steps, towards 0.12 eV/Å. Atoms tagged 0 stayed where the potentials put them, and those tagged 2 moved as one body. The undoped stacks' and crystalline oxides' values were calculated beforehand in the DFT code, with the same PAW files. A threshold shift is the vacuum step of a blank, which is the same stack with a layer of HfO₂, less this stack's.", "check_against_measurements": "This method missed its check: for six elements, differences between mean shifts were 0.32 V off, where 0.25 was allowed and predicting no change gives 0.44. That supports a large change's direction, and not its size. The other quantities are unchecked. No measured shift was compared for Ge. No measured shift was compared for Rb.", "limits": "There is no silicon channel, gate metal or fixed charge, and the layer was put at the interface by hand. The potentials have no explicit long-range electrostatics. PET-MAD's energies favour large dipoles more than r²SCAN's do, so it probably exaggerates differences between layers. The slab's free faces can set its gap. The melt's height is fixed by an assumed volume for each oxide, which the added thickness mostly repeats.", "note": "This is one small glass. Its step scatters from glass to glass by 0.6 to 1.2 V, depending on the layer, so only the mean of many is a prediction. A state's shares are as the DFT code divides it among the atoms, and another division would give other shares.", "zero_of_the_shifts": "The blank only adds HfO₂ to HfO₂, which should shift nothing, yet its vacuum step lies 0.26 ± 0.05 V from that of the stack with no layer, for an unknown cause. So the zero of these shifts is unsure by about that much, and those from the blank were mostly more negative than the measured ones.", "threshold_shift_of_all_cells_V": {"mean": -1.638, "standard_error": 0.102, "cells": 123, "mean_from_the_stack_with_no_layer": -1.373}, "r2SCAN": {"vacuum_step_hafnia_less_silica_eV": 0.99, "slab_gap_eV": 2.989, "highest_filled_state_shares": {"O": 0.95, "Si": 0.0, "Hf": 0.05, "Rb": 0.0, "Ge": 0.0}, "lowest_empty_state_shares": {"O": 0.65, "Si": 0.12, "Hf": 0.06, "Rb": 0.11, "Ge": 0.06}, "threshold_shift_V": -2.989, "largest_force_left_eV_per_angstrom": 0.055, "dopants": {"Ge": {"effective_coordination_number": 3.94, "oxygen_bond_angstrom": 1.756, "share_of_its_oxygens_on_Si": 0.25, "share_of_its_oxygens_on_Hf": 0.75}, "Rb": {"effective_coordination_number": 6.02, "oxygen_bond_angstrom": 2.938, "share_of_its_oxygens_on_Si": 0.39, "share_of_its_oxygens_on_Hf": 0.67}}, "Si_O_Si_bridges": 45, "oxygens_on_one_Si": 6, "O_O_bonds": 0}, "HSE06_on_that_structure": {"vacuum_step_hafnia_less_silica_eV": 0.958, "slab_gap_eV": 3.975}, "structure_from_the_learned_potentials": {"cell_angstrom": [10.5, 10.5, 29.0], "elements": "O O O O Si O O Si O O O Si O O Si O O Si O O O O O O O O O O Si O Si O Si O O Si O Si O O O O Si O Si O O Si O O Si Si Si O O Si O O O O O Si Si O Si Si O Si Si Si O O O O O O O O O O O Hf Hf O Hf Hf O O O O O O O O O O O O O Hf O Hf O Hf O O O Hf O O O O Hf O O O O O Hf O Hf O Hf Hf Hf Hf Hf Hf Hf Hf O O O Hf Hf O O Hf O O O Hf O Hf Rb O Rb Rb Rb Ge O Rb O Rb O O O O Ge", "tags": "101111010100111100110011010010011000100010010101010101110000000101001001112111112221212111222121222222121211122211112212112111112122122222221112111111111111111", "positions_angstrom": [[1.299, 1.874, 9.964], [8.316, 8.392, 5.405], [5.579, 3.474, 11.541], [1.834, 0.144, 11.883], [2.405, 1.48, 11.122], [8.471, 4.92, 12.088], [6.318, 6.711, 5.226], [6.612, 2.372, 10.764], [1.421, 1.264, 5.48], [6.202, 0.867, 10.351], [6.534, 1.057, 5.905], [5.37, 5.598, 5.918], [4.494, 9.324, 10.299], [4.315, 4.954, 9.475], [8.506, 9.01, 11.519], [0.046, 3.379, 12.377], [9.181, 1.003, 5.546], [1.27, 0.757, 8.777], [7.782, 10.017, 12.541], [6.182, 9.682, 14.823], [0.269, 9.429, 5.681], [5.67, 9.144, 5.713], [8.059, 7.503, 12.016], [3.305, 7.337, 9.194], [2.613, 5.385, 7.521], [6.575, 5.807, 10.552], [7.86, 4.992, 8.082], [8.038, 2.604, 7.263], [5.675, 4.496, 10.21], [3.978, 0.631, 5.681], [2.709, 4.539, 6.137], [9.132, 6.279, 9.931], [3.68, 7.958, 10.678], [3.137, 3.019, 6.434], [5.168, 0.045, 7.978], [8.206, 8.943, 8.305], [1.117, 9.822, 9.509], [0.126, 0.5, 6.064], [1.202, 4.577, 5.544], [2.591, 0.856, 7.85], [2.569, 2.54, 12.305], [9.595, 8.329, 7.726], [6.825, 8.054, 5.987], [4.343, 7.066, 11.766], [2.78, 1.459, 6.349], [3.737, 1.238, 10.228], [8.992, 4.563, 5.743], [8.044, 6.161, 11.13], [10.44, 6.802, 5.752], [8.611, 9.787, 15.149], [10.389, 5.257, 6.225], [1.106, 9.421, 11.074], [3.793, 6.082, 8.362], [10.134, 9.118, 11.647], [9.563, 3.761, 9.968], [7.502, 10.386, 14.151], [3.939, 5.173, 5.249], [8.042, 10.459, 7.74], [7.034, 8.044, 7.616], [0.086, 0.824, 7.676], [4.993, 6.322, 7.318], [9.786, 8.22, 6.111], [7.77, 4.099, 6.733], [8.125, 9.06, 9.93], [9.235, 4.966, 8.952], [4.886, 0.229, 9.603], [6.305, 4.276, 6.074], [5.329, 0.082, 6.355], [9.189, 3.539, 11.554], [7.97, 1.132, 6.628], [10.423, 5.112, 7.86], [2.121, 8.193, 11.271], [8.063, 2.363, 11.51], [6.948, 2.272, 19.131], [5.691, 6.924, 23.72], [10.189, 4.958, 17.668], [9.534, 3.428, 20.07], [1.8, 3.863, 19.758], [4.505, 10.339, 20.239], [1.842, 10.43, 20.01], [8.454, 1.673, 21.957], [1.734, 8.67, 23.346], [4.32, 10.421, 22.247], [8.525, 2.458, 17.025], [9.568, 3.423, 22.247], [0.127, 5.152, 19.6], [5.732, 5.168, 21.764], [1.959, 3.805, 16.625], [1.796, 6.415, 19.677], [8.458, 10.419, 17.873], [8.133, 6.919, 23.772], [2.882, 10.42, 23.77], [3.205, 5.171, 21.958], [4.487, 3.479, 20.134], [0.441, 6.923, 23.718], [3.376, 1.758, 18.48], [5.691, 3.42, 23.722], [0.484, 8.669, 21.761], [2.882, 3.42, 23.774], [1.733, 5.17, 23.346], [8.133, 10.42, 23.77], [6.986, 8.67, 23.347], [3.258, 8.413, 18.192], [1.734, 1.668, 23.346], [4.419, 6.907, 20.116], [0.482, 5.171, 21.76], [0.422, 8.581, 18.383], [1.78, 8.518, 19.701], [5.795, 10.341, 18.096], [3.205, 1.672, 21.958], [8.456, 8.67, 21.957], [8.453, 5.172, 21.956], [10.417, 3.348, 16.558], [0.657, 2.255, 14.832], [3.493, 6.69, 15.567], [5.649, 7.787, 17.303], [8.132, 3.422, 23.774], [5.732, 1.662, 21.764], [7.351, 3.034, 15.546], [0.481, 1.662, 21.762], [3.396, 5.127, 19.683], [7.149, 8.244, 19.604], [6.984, 1.669, 23.348], [9.007, 8.692, 19.087], [1.735, 1.811, 19.512], [5.334, 8.703, 19.416], [8.787, 1.626, 19.017], [3.481, 4.586, 15.801], [4.319, 3.422, 22.25], [5.15, 1.528, 19.387], [2.882, 6.92, 23.772], [5.733, 8.668, 21.764], [0.288, 1.93, 18.1], [9.57, 10.422, 22.245], [6.985, 5.17, 23.348], [3.205, 8.671, 21.957], [0.442, 3.422, 23.716], [4.32, 6.922, 22.247], [5.692, 10.422, 23.72], [0.441, 10.421, 23.718], [9.57, 6.842, 20.09], [7.133, 9.362, 16.764], [8.876, 4.156, 15.162], [9.57, 6.921, 22.245], [9.958, 6.847, 15.559], [3.972, 5.487, 17.746], [1.933, 5.28, 11.149], [0.531, 10.302, 16.287], [3.763, 9.078, 13.845], [4.025, 7.204, 17.17], [8.355, 7.927, 17.297], [7.071, 5.274, 19.304], [2.385, 4.471, 14.024], [5.928, 6.056, 13.645], [6.515, 3.321, 9.417], [5.437, 3.872, 15.601], [9.376, 10.492, 20.143], [7.348, 1.518, 14.295], [1.386, 3.112, 13.546]]}, "structure_after_r2SCAN": {"cell_angstrom": [10.5, 10.5, 29.0], "elements": "O O O O Si O O Si O O O Si O O Si O O Si O O O O O O O O O O Si O Si O Si O O Si O Si O O O O Si O Si O O Si O O Si Si Si O O Si O O O O O Si Si O Si Si O Si Si Si O O O O O O O O O O O Hf Hf O Hf Hf O O O O O O O O O O O O O Hf O Hf O Hf O O O Hf O O O O Hf O O O O O Hf O Hf O Hf Hf Hf Hf Hf Hf Hf Hf O O O Hf Hf O O Hf O O O Hf O Hf Rb O Rb Rb Rb Ge O Rb O Rb O O O O Ge", "tags": "101111010100111100110011010010011000100010010101010101110000000101001001112111112221212111222121222222121211122211112212112111112122122222221112111111111111111", "positions_angstrom": [[1.296, 1.866, 9.953], [8.316, 8.392, 5.405], [5.529, 3.427, 11.52], [1.781, 0.118, 11.861], [2.39, 1.444, 11.117], [8.494, 4.862, 12.074], [6.318, 6.711, 5.226], [6.568, 2.345, 10.743], [1.421, 1.264, 5.48], [6.18, 0.843, 10.324], [6.534, 1.057, 5.905], [5.37, 5.598, 5.918], [4.508, 9.279, 10.276], [4.308, 4.947, 9.461], [8.496, 8.945, 11.486], [0.031, 3.225, 12.242], [9.181, 1.003, 5.546], [1.27, 0.757, 8.777], [7.707, 9.973, 12.402], [6.035, 9.375, 14.566], [0.269, 9.429, 5.681], [5.67, 9.144, 5.713], [8.07, 7.449, 12.011], [3.298, 7.328, 9.194], [2.613, 5.385, 7.521], [6.574, 5.765, 10.552], [7.86, 4.992, 8.082], [8.038, 2.604, 7.263], [5.65, 4.474, 10.22], [3.978, 0.631, 5.681], [2.709, 4.539, 6.137], [9.129, 6.258, 9.94], [3.692, 7.926, 10.69], [3.137, 3.019, 6.434], [5.168, 0.045, 7.978], [8.206, 8.943, 8.305], [1.118, 9.808, 9.483], [0.126, 0.5, 6.064], [1.202, 4.577, 5.544], [2.591, 0.856, 7.85], [2.581, 2.481, 12.301], [9.595, 8.329, 7.726], [6.825, 8.054, 5.987], [4.36, 7.023, 11.761], [2.78, 1.459, 6.349], [3.71, 1.179, 10.214], [8.992, 4.563, 5.743], [8.038, 6.103, 11.144], [10.44, 6.802, 5.752], [8.443, 9.648, 14.983], [10.389, 5.257, 6.225], [1.097, 9.383, 11.045], [3.793, 6.082, 8.362], [10.125, 9.058, 11.601], [9.511, 3.719, 9.917], [7.32, 10.221, 14.005], [3.939, 5.173, 5.249], [8.042, 10.459, 7.74], [7.034, 8.044, 7.616], [0.086, 0.824, 7.676], [4.993, 6.322, 7.318], [9.786, 8.22, 6.111], [7.77, 4.099, 6.733], [8.116, 9.013, 9.905], [9.235, 4.966, 8.952], [4.872, 0.192, 9.604], [6.305, 4.276, 6.074], [5.329, 0.082, 6.355], [9.156, 3.472, 11.506], [7.97, 1.132, 6.628], [10.423, 5.112, 7.86], [2.132, 8.178, 11.266], [8.018, 2.318, 11.47], [6.76, 1.899, 18.9], [5.507, 6.545, 23.49], [10.098, 4.602, 17.455], [9.359, 3.059, 19.834], [1.631, 3.49, 19.549], [4.333, 9.978, 20.016], [1.678, 10.059, 19.833], [8.27, 1.294, 21.727], [1.55, 8.29, 23.116], [4.136, 10.042, 22.017], [8.352, 2.181, 16.849], [9.384, 3.044, 22.017], [-0.03, 4.785, 19.402], [5.548, 4.788, 21.534], [1.864, 3.427, 16.397], [1.63, 6.051, 19.455], [8.285, 10.078, 17.672], [7.949, 6.54, 23.542], [2.698, 10.041, 23.54], [3.021, 4.792, 21.728], [4.304, 3.104, 19.891], [0.257, 6.543, 23.488], [3.176, 1.363, 18.265], [5.507, 3.041, 23.492], [0.3, 8.29, 21.531], [2.698, 3.041, 23.544], [1.549, 4.791, 23.116], [7.949, 10.041, 23.54], [6.802, 8.29, 23.117], [3.102, 8.104, 18.053], [1.55, 1.289, 23.116], [4.256, 6.533, 19.886], [0.298, 4.792, 21.53], [0.252, 8.208, 18.159], [1.56, 8.157, 19.54], [5.612, 9.979, 17.876], [3.021, 1.293, 21.728], [8.272, 8.291, 21.727], [8.269, 4.792, 21.726], [10.291, 2.982, 16.386], [0.569, 1.925, 14.633], [3.217, 6.465, 15.406], [5.464, 7.458, 17.0], [7.948, 3.043, 23.544], [5.548, 1.283, 21.534], [7.215, 2.843, 15.389], [0.297, 1.282, 21.532], [3.219, 4.759, 19.479], [6.971, 7.838, 19.305], [6.8, 1.29, 23.118], [8.826, 8.324, 18.851], [1.552, 1.435, 19.319], [5.154, 8.344, 19.224], [8.605, 1.274, 18.826], [3.34, 4.345, 15.64], [4.135, 3.043, 22.02], [4.957, 1.168, 19.177], [2.698, 6.541, 23.542], [5.549, 8.289, 21.534], [0.118, 1.544, 17.882], [9.386, 10.042, 22.015], [6.801, 4.791, 23.118], [3.021, 8.291, 21.727], [0.258, 3.043, 23.486], [4.136, 6.543, 22.017], [5.508, 10.042, 23.49], [0.257, 10.042, 23.488], [9.398, 6.477, 19.849], [6.969, 9.058, 16.558], [8.816, 3.83, 14.955], [9.386, 6.542, 22.015], [10.103, 6.51, 15.55], [3.785, 5.187, 17.539], [1.965, 5.261, 11.259], [0.346, 9.962, 16.099], [3.476, 9.086, 13.993], [3.824, 6.915, 16.996], [8.204, 7.606, 16.993], [6.887, 4.882, 19.109], [2.116, 4.419, 13.922], [5.991, 6.402, 13.967], [6.477, 3.305, 9.396], [5.315, 3.719, 15.429], [9.192, 10.107, 19.918], [7.047, 1.323, 14.155], [1.284, 2.957, 13.484]]}, "run_times": ["melt and quench of 2 cells with the learned potential PET-MAD, 64 runs (159 atoms): 2,054 to 6,371 s each on 4 vCPUs (AMD EPYC, Intel Xeon).", "r²SCAN relaxation, 125 runs (159 atoms): 105 to 773 s each on 16 vCPUs (AMD EPYC, Intel Xeon).", "HSE06 single point, 4 runs (159 atoms): 440 to 1,208 s each on 16 vCPUs (AMD EPYC, Intel Xeon)."]}